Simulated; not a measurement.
{"formula": "RbCu2Br2Cl", "space_group": "Cmcm", "property": "band gap", "method": {"name": "HSE06, without phonons or spin–orbit coupling, but for the values that name the coupling", "program": "dft", "known_error": "In our tests on 80 compounds of Cu or Ag, HSE06 missed the measured gap by 0.35 eV on average, and was usually too narrow."}, "notes": ["The remaining notes are on the crystal's structure and ground state.", "r²SCAN binds monovalent Cu in halides too weakly against divalent Cu and the metal, by 0.3 to 0.5 eV for each Cu atom in our tests against measurement. So it makes the real CuCl, CuBr and CuI unstable, and halides with less Cu too stable."], "structure": {"cell": {"a": 9.926, "b": 12.252, "c": 5.146}, "sites": [["Rb", "4c", 0, 0.2054, 0.25], ["Cu", "8e", 0.3339, 0, 0], ["Br", "8g", 0.2102, 0.8679, 0.25], ["Cl", "4c", 0, 0.6039, 0.25]], "relaxed_in": "r²SCAN+rVV10", "starting_structure": "a calculated one from the Alexandria database"}, "values": {"band_gap_eV": 3.48, "gap_type": "direct", "valence_top_at": "Γ", "conduction_bottom_at": "Γ", "least_direct_gap_eV": 3.48, "band_gap_with_spin_orbit_eV": 3.47}, "ground_state": {"method": "r²SCAN+rVV10", "program": "dft", "energy_above_hull_meV_per_atom": 28, "band_gap_eV": 2.11, "magnetic_order": "none"}, "notes_on_the_results": {"notes": ["The gap with spin–orbit coupling is HSE06's, less the 0.01 eV that the coupling takes from the gap in r²SCAN on this structure."]}, "run_times": {"this_property": ["HSE06 single point with band energies (12 atoms, 45 k-points, bands at 5 k-points): 13 s on 16 vCPUs (AMD EPYC).", "r²SCAN single point, 2 runs (12 atoms): 6 s (32 k-points) and 13 s (120 k-points) on 4 vCPUs (AMD EPYC).", "r²SCAN single point with band energies, 2 runs (12 atoms, 32 k-points): 7 s (bands at 4 k-points) and 12 s (bands at 56 k-points) on 4 vCPUs (AMD EPYC).", "r²SCAN+SOC single point with band energies (12 atoms, 32 k-points, with a search for the band edges over many further k-points): 6 s on 16 vCPUs (AMD EPYC).", "Together these used 7.6 vCPU-minutes.", "Of these, the runs added for a study of the band edges with spin–orbit coupling (methods run: r²SCAN, r²SCAN+SOC) used 4.1 vCPU-minutes.", "A calculation may also rest on runs that weren't added for it."]}}